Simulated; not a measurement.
{"formula": "Ta12O29(PO4)", "space_group": "C2", "property": "electric field gradients and quadrupole couplings", "method": {"name": "r²SCAN", "program": "dft", "known_error": "In our tests on 74 crystals, none a known magnet or with a U, 83 quadrupole couplings lay typically 10% from the measured ones, but small ones can be far off, and in four salts with nearly degenerate d orbitals Fe's Mössbauer splittings were mostly 1.6 to 3 times too large."}, "notes": ["The gradients are for atoms at rest. Vzz is the tensor's principal value of largest size. A coupling is the size of eQVzz/h, for the isotope's tabulated quadrupole moment Q (Stone, IAEA, INDC(NDS)-0833, 2021). A site's number counts its element's sites in the structure's order.", "Spin–orbit coupling is left out, which can move the gradients at and beside Ta. In our tests it moved some heavy elements' by next to nothing, and Bi's in Bi₂Se₃ by over half.", "The gradients are those of the magnetic state, whose order, uneven filling of the orbitals or slight distortion can give a site a gradient or an asymmetry that the structure's symmetry forbids. Where it makes a site's atoms differ, the largest is given. An NQR line leaves out the hyperfine field of that order, which would split it.", "The remaining notes are on the crystal's structure and ground state.", "Without a U, r²SCAN can turn an insulating oxide or halide with moments into a metal.", "r²SCAN can give a metal moments that are too large, or that the real one lacks, and can choose the wrong order."], "caution": "Some of these results are doubtful; see the notes after them.", "structure": {"cell": {"a": 22.115, "b": 3.844, "c": 17.607, "beta": 123.43}, "sites": [["Ta", "4c", 0.0415, 0.0031, 0.2907], ["Ta", "4c", 0.0842, 0.0078, 0.6241], ["Ta", "4c", 0.1251, 0.0144, 0.9572], ["Ta", "4c", 0.1246, 0.5087, 0.2177], ["Ta", "4c", 0.2088, 1, 0.5367], ["Ta", "4c", 0.2497, 0.0196, 0.8698], ["P", "2a", 0, 0.2626, 0], ["O", "2b", 0, 0.0089, 0.5], ["O", "4c", 0.022, 0.0056, 0.6729], ["O", "4c", 0.0331, 0.4789, 0.0876], ["O", "4c", 0.046, 0.0052, 0.842], ["O", "4c", 0.052, 0.5027, 0.2699], ["O", "4c", 0.0618, 0.044, 0.0082], ["O", "4c", 0.0833, 0.5078, 0.6223], ["O", "4c", 0.1045, 1.0007, 0.2255], ["O", "4c", 0.1262, 0.999, 0.408], ["O", "4c", 0.1468, 0.5226, 0.992], ["O", "4c", 0.1497, 0.0048, 0.5793], ["O", "4c", 0.1718, 0.0126, 0.7516], ["O", "4c", 0.1819, 0.5199, 0.1731], ["O", "4c", 0.1934, 0.0289, 0.9214], ["O", "4c", 0.2029, 0.4933, 0.342], ["O", "4c", 0.2235, 0.4988, 0.5221], ["O", "4c", 0.2247, 0.0211, 0.1007]], "relaxed_in": "r²SCAN", "starting_structure": "a guess, made by putting other elements into another crystal's structure, and relaxing or resizing it with learned potentials"}, "values": {"sites": {"Ta1": {"Vzz_1e21_V_per_m2": -20.3, "asymmetry": 0.12, "isotope": "181Ta", "quadrupole_coupling_size_MHz": 1553, "highest_NQR_line_MHz": 332}, "Ta2": {"Vzz_1e21_V_per_m2": -24.0, "asymmetry": 0.42, "isotope": "181Ta", "quadrupole_coupling_size_MHz": 1839, "highest_NQR_line_MHz": 387}, "Ta3": {"Vzz_1e21_V_per_m2": -11.1, "asymmetry": 0.37, "isotope": "181Ta", "quadrupole_coupling_size_MHz": 849, "highest_NQR_line_MHz": 179}, "Ta4": {"Vzz_1e21_V_per_m2": -12.9, "asymmetry": 0.39, "isotope": "181Ta", "quadrupole_coupling_size_MHz": 991, "highest_NQR_line_MHz": 209}, "Ta5": {"Vzz_1e21_V_per_m2": -20.3, "asymmetry": 0.17, "isotope": "181Ta", "quadrupole_coupling_size_MHz": 1554, "highest_NQR_line_MHz": 332}, "Ta6": {"Vzz_1e21_V_per_m2": -17.2, "asymmetry": 0.19, "isotope": "181Ta", "quadrupole_coupling_size_MHz": 1321, "highest_NQR_line_MHz": 282}, "P": {"Vzz_1e21_V_per_m2": 2.0, "asymmetry": 0.28}, "O1": {"Vzz_1e21_V_per_m2": 6.24, "asymmetry": 0.4, "Vzz_axis": "along b", "isotope": "17O", "quadrupole_coupling_size_MHz": 3.86, "highest_NQR_line_MHz": 1.13}, "O2": {"Vzz_1e21_V_per_m2": -1.74, "asymmetry": 0.7, "Vzz_axis": "at 86° to its shortest bond (to Ta)", "isotope": "17O", "quadrupole_coupling_size_MHz": 1.07, "highest_NQR_line_MHz": 0.299}, "O3": {"Vzz_1e21_V_per_m2": 9.99, "asymmetry": 0.2, "Vzz_axis": "towards a neighbouring P", "isotope": "17O", "quadrupole_coupling_size_MHz": 6.18, "highest_NQR_line_MHz": 1.84}, "O4": {"Vzz_1e21_V_per_m2": -1.62, "asymmetry": 0.08, "Vzz_axis": "at 85° to its shortest bond (to Ta)", "isotope": "17O", "quadrupole_coupling_size_MHz": 1.0, "highest_NQR_line_MHz": 0.301}, "O5": {"Vzz_1e21_V_per_m2": -3.96, "asymmetry": 0.96, "Vzz_axis": "at 86° to its shortest bond (to Ta)", "isotope": "17O", "quadrupole_coupling_size_MHz": 2.45, "highest_NQR_line_MHz": 0.652}, "O6": {"Vzz_1e21_V_per_m2": 10.1, "asymmetry": 0.17, "Vzz_axis": "towards a neighbouring P", "isotope": "17O", "quadrupole_coupling_size_MHz": 6.24, "highest_NQR_line_MHz": 1.86}, "O7": {"Vzz_1e21_V_per_m2": 3.58, "asymmetry": 0.16, "Vzz_axis": "at 89° to its shortest bond (to Ta)", "isotope": "17O", "quadrupole_coupling_size_MHz": 2.21, "highest_NQR_line_MHz": 0.661}, "O8": {"Vzz_1e21_V_per_m2": 3.55, "asymmetry": 0.95, "Vzz_axis": "along b", "isotope": "17O", "quadrupole_coupling_size_MHz": 2.2, "highest_NQR_line_MHz": 0.586}, "O9": {"Vzz_1e21_V_per_m2": 1.01, "asymmetry": 0.72, "Vzz_axis": "towards a neighbouring Ta", "isotope": "17O", "quadrupole_coupling_size_MHz": 0.627, "highest_NQR_line_MHz": 0.174}, "O10": {"Vzz_1e21_V_per_m2": 3.63, "asymmetry": 0.95, "Vzz_axis": "along b", "isotope": "17O", "quadrupole_coupling_size_MHz": 2.25, "highest_NQR_line_MHz": 0.599}, "O11": {"Vzz_1e21_V_per_m2": -1.48, "asymmetry": 0.75, "Vzz_axis": "at 87° to its shortest bond (to Ta)", "isotope": "17O", "quadrupole_coupling_size_MHz": 0.913, "highest_NQR_line_MHz": 0.252}, "O12": {"Vzz_1e21_V_per_m2": -1.88, "asymmetry": 0.09, "Vzz_axis": "at 85° to its shortest bond (to Ta)", "isotope": "17O", "quadrupole_coupling_size_MHz": 1.16, "highest_NQR_line_MHz": 0.348}, "O13": {"Vzz_1e21_V_per_m2": -2.03, "asymmetry": 0.21, "Vzz_axis": "at 88° to its shortest bond (to Ta)", "isotope": "17O", "quadrupole_coupling_size_MHz": 1.26, "highest_NQR_line_MHz": 0.374}, "O14": {"Vzz_1e21_V_per_m2": 1.9, "asymmetry": 0.74, "Vzz_axis": "towards a neighbouring Ta", "isotope": "17O", "quadrupole_coupling_size_MHz": 1.17, "highest_NQR_line_MHz": 0.324}, "O15": {"Vzz_1e21_V_per_m2": 1.69, "asymmetry": 0.94, "Vzz_axis": "at 15° to its shortest bond (to Ta)", "isotope": "17O", "quadrupole_coupling_size_MHz": 1.04, "highest_NQR_line_MHz": 0.279}, "O16": {"Vzz_1e21_V_per_m2": 3.65, "asymmetry": 0.99, "isotope": "17O", "quadrupole_coupling_size_MHz": 2.26, "highest_NQR_line_MHz": 0.599}, "O17": {"Vzz_1e21_V_per_m2": -3.82, "asymmetry": 0.99, "isotope": "17O", "quadrupole_coupling_size_MHz": 2.37, "highest_NQR_line_MHz": 0.627}}}, "ground_state": {"method": "r²SCAN", "program": "dft", "energy_above_hull_meV_per_atom": 25, "magnetic_order": "ferromagnetic", "kind_of_order_is_decided_in_this_method": false}, "notes_on_the_results": {"notes": ["At O1, a coarser mesh of k-points changes the gradient by 11%.", "At O2, a coarser mesh of k-points changes the gradient by 8%.", "At O7, a coarser mesh of k-points changes the gradient by 9%.", "At O9, a coarser mesh of k-points changes the gradient by 9%.", "At O11, a coarser mesh of k-points changes the gradient by 10%.", "At O12, a coarser mesh of k-points changes the gradient by 7%.", "By Löwdin's projections, O1's p orbital along the axis of Vzz holds 1.48 electrons, and the two across it 1.66 each on average; O3's p orbital along the axis of Vzz holds 1.54 electrons, and the two across it 1.77 each on average; O6's p orbital along the axis of Vzz holds 1.54 electrons, and the two across it 1.77 each on average. These counts move charge from anions to cations, so they compare only between sites with like neighbours, and to about 0.03 electron. In our tests such counts followed large changes of a gradient, but not always those of about 10%.", "At Ta1, Ta2, Ta3, Ta4, Ta5, Ta6 and P, a coarser mesh of k-points may change the gradient by up to a quarter, or by 0.04 × 10²¹ V/m² where it is small.", "Where the asymmetry is near 1, Vzz's sign and axis say little.", "The remaining notes are on the crystal's structure and ground state.", "The magnetic order is undecided, since the lowest states are too close to rank with confidence.", "The ground state's Fermi level lies about 0.4 eV below a gap of about 2.8 eV, with 1 hole between them for every 46 atoms. A functional without exact exchange, or a high symmetry, can spread out a carrier that the real crystal traps."]}, "run_times": {"this_property": ["r²SCAN single point with electric field gradients, 2 runs (46 atoms, spin-polarised): 3.3 min (96 k-points) and 6.3 min (180 k-points) on 16 vCPUs (AMD EPYC).", "r²SCAN single point (46 atoms, 300 k-points, spin-polarised): 14 min on 16 vCPUs (AMD EPYC).", "Together these used 6.4 vCPU-hours."]}}